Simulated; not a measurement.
{"formula": "Tl4InSbCl12", "space_group": "P4/mmm", "property": "spin–orbit splittings at the band edges", "method": {"name": "r²SCAN with spin–orbit coupling", "program": "dft", "known_error": "In our tests on 11 semiconductors with no atom heavier than tellurium, r²SCAN's split-off energies were typically 5% under the measured ones (in Carrier and Wei, arXiv:cond-mat/0403409), while its gaps are usually too narrow, and its spin splittings have had only one test against measurement (Sakano et al., arXiv:1205.3005)."}, "notes": ["The bands, and so the gap, were made self-consistent with spin–orbit coupling, with no atom moved.", "The crystal has an inversion, which with time reversal keeps every level twofold, so no band's spins are split.", "The remaining notes are on the crystal's structure and ground state.", "Without spin–orbit coupling, the gap in r²SCAN+rVV10 of a halide of Tl or Pb is typically about 10% too narrow."], "structure": {"cell": {"a": 6.998, "c": 9.907}, "sites": [["Tl", "4i", 0, 0.5, 0.2191], ["In", "1a", 0, 0, 0], ["Sb", "1d", 0.5, 0.5, 0.5], ["Cl", "2g", 0, 0, 0.2524], ["Cl", "2h", 0.5, 0.5, 0.2581], ["Cl", "4j", 0.254, 0.254, 0], ["Cl", "4k", 0.259, 0.259, 0.5]], "relaxed_in": "r²SCAN+rVV10", "starting_structure": "a guess, made by putting other elements into another crystal's structure, and relaxing or resizing it with learned potentials"}, "values": {"r²SCAN_gap_without_the_coupling_eV": 1.71, "r²SCAN_gap_with_the_coupling_eV": 1.7, "valence_top_at": "M", "conduction_bottom_at": "Γ", "valence_spin_splitting_meV": 0, "valence_spin_splitting_coefficient_α_eV_Å": 0, "conduction_spin_splitting_meV": 0, "conduction_spin_splitting_coefficient_α_eV_Å": 0}, "ground_state": {"method": "r²SCAN+rVV10", "program": "dft", "energy_above_hull_meV_per_atom": 0, "magnetic_order": "none"}, "notes_on_the_results": {"notes": ["Without the coupling, neither edge is a threefold level that lies clear of the other bands, so no split-off energy is given."]}, "run_times": {"this_property": ["r²SCAN single point, 2 runs (18 atoms): 12 s (36 k-points) and 24 s (96 k-points) on 4 vCPUs (Intel Xeon).", "r²SCAN single point with band energies (18 atoms, 36 k-points, bands at 33 k-points): 11 s on 16 vCPUs (Intel Xeon).", "r²SCAN single point with band energies (18 atoms, 36 k-points, bands at 6 k-points): 20 s on 4 vCPUs (Intel Xeon).", "r²SCAN+SOC single point with band energies (18 atoms, 36 k-points, with a search for the band edges over many further k-points): 24 s on 16 vCPUs (Intel Xeon).", "Together these used 13 vCPU-minutes."]}}